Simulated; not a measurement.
{"formula": "Ni2Pd3Pt3", "space_group": "Pmmm", "property": "magnetic ground state among collinear orders", "method": {"name": "r²SCAN", "program": "dft", "known_error": "On metals of V to Ni other than oxides and halides in our tests, it told rightly whether a magnet has a net moment or is an antiferromagnet in 82 of 96, made strong magnets' net moments 14% too large on average, and gave moments to 13 of 22 that have no magnetic order. Its competing phases and elements may have used any of our builds. Put on one zero, their energies agreed within 0.13 meV per atom in nine of ten, but about one magnetic run in fifty ended in another state."}, "notes": ["The moments are spins alone, and a site's is that within a sphere whose radius is about 0.4 of its atom's shortest bond.", "A label such as Pd1 counts that element's sites, in the structure's order.", "The values with spin–orbit coupling rest on a further run, with no atom moved and the spins started along c. All the others leave it out.", "Moments that are too large can reverse the polarisation's sign, as they do in iron.", "In our tests r²SCAN made most magnetic metals' net moments too large, a few by over half. A weak moment can be several times too large, and even a large one may not be real."], "caution": "Some of these results are doubtful; see the notes after them.", "values": {"magnetic_order": "ferromagnetic", "kind_of_order_is_decided_in_this_method": false, "net_moment_μB_per_formula_unit": 3.78, "magnetisation_T": 0.39, "site_moments_μB": {"Ni": 1.09, "Pd1": 0.28, "Pd2": 0.29, "Pt1": 0.35, "Pt2": 0.29, "Pt3": 0.33}, "spin_polarisation_at_fermi_level_percent": -38, "with_spin_orbit": {"sizes_of_spin_moments_μB": {"Ni": 1.04, "Pd": 0.23, "Pt": 0.28}, "net_spin_moment_μB_per_formula_unit": 3.4}, "without_it_on_the_same_k_points": {"sizes_of_spin_moments_μB": {"Ni": 1.07, "Pd": 0.24, "Pt": 0.29}, "net_spin_moment_μB_per_formula_unit": 3.51}, "list_of_orders_from_another_structure_or_filling": [{"order": "parallel spins", "energy_meV_per_magnetic_atom": 0}, {"order": "spins opposed in none of the Ni–Ni pairs at 3.79 Å and 4/5 at 3.85 Å (no moment on Pt)", "energy_meV_per_magnetic_atom": 5.4}, {"order": "spins opposed in all of the Ni–Ni pairs at 3.79 Å and all at 3.85 Å (no moment on Pt)", "energy_meV_per_magnetic_atom": 6.8}, {"order": "spins opposed in none of the Ni–Ni pairs at 3.79 Å and 2/5 at 3.85 Å (0.1 μB on Pt)", "energy_meV_per_magnetic_atom": 9.2}]}, "structure": {"cell": {"a": 3.851, "b": 3.848, "c": 7.666}, "sites": [["Ni", "2q", 0, 0, 0.2509], ["Pd", "1e", 0, 0.5, 0], ["Pd", "2t", 0.5, 0.5, 0.2492], ["Pt", "1b", 0.5, 0, 0], ["Pt", "1d", 0.5, 0, 0.5], ["Pt", "1g", 0, 0.5, 0.5]], "relaxed_in": "r²SCAN", "starting_structure": "a calculated one from the Alexandria database"}, "ground_state": {"method": "r²SCAN", "program": "dft", "energy_above_hull_meV_per_atom": 53}, "notes_on_the_results": {"notes": ["By their coarse meshes of k-points, the list's energies can be several meV off.", "The runs in the list of orders had another structure, spin state or filling of the orbitals than the ground state, so their energies don't measure the coupling of its spins.", "The polarisation is averaged over about 0.1 eV, and is negative since it favours the minority spin.", "The magnetic order is undecided, since the lowest states are too close to rank with confidence. One of them has opposed spins and no net moment, and the values are for another.", "This is the lowest state found from 21 collinear starts. The list's distances and energies, per Ni, are from rougher runs with fewer k-points, on the structure to which parallel spins first relaxed. With the two compared states relaxed and with the full k-points, the best other state (spins opposed in all of the pairs at 3.79 Å and 1/5 at 3.85 Å) lies 0.6 meV per Ni higher. The list leaves out further states, from +17.2 up.", "Parallel spins gain 27 meV per Ni by a distortion that changes the crystal's symmetry, to which an opposed order led, and the comparison allows for that.", "A distortion to a lower symmetry shifts atoms by up to 0.04 Å, which is averaged out in the structure that is given."]}}